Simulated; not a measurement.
{"series": "exchange with a surface group, as the reaction changes (crystal: 3C-SiC; face: (001)-2×1; cover of the other sites: H; at a surface Si atom)", "what_changes": "the reaction", "about": "These values are gathered from the members' own records, and the series may have further members that aren't given here. A pair of members is compared in the methods that have both. The methods disagree on it if two put it in opposite orders, each by more than any stated margin, and it's otherwise too close to tell if one is within that margin. Signs are counted likewise. A percentage is null where the mean size is within the margin. Agreement between methods doesn't show that they're right.", "quantities": [{"quantity": "the barrier from the lowest earlier minimum on the surface to the saddle, in eV", "methods_and_checks": ["Plane-wave PAW DFT on slabs in the DFT code, with no zero-point terms. A learned potential proposed the structures, r²SCAN+rVV10 converged them, and any other method is a single point on those. This sort of step hasn't been checked against measurements. Where 17 of our saddles' energies from the gas were set against experiments, mostly for small molecules on silicon and metals, r²SCAN+rVV10 was off by 0.38 eV on average (70% of their mean size), and too low in 16. On the same structures the error was 0.30 eV (55%) in rev-vdW-DF2, 0.28 eV (51%) in RPBE. RPBE has no dispersion term, so can put a state that dispersion binds, as it does a large adsorbed molecule, far too high. The methods' agreement is therefore also counted without it."], "members": [{"member": "Al(CH₃)₃(g) + H* → Al(CH₃)₂* + CH₄(g)", "r²SCAN+rVV10": 1.28, "HSE06-D3(BJ)": 1.31, "rev-vdW-DF2": 1.28, "RPBE": 1.43, "ωB97M-V": 1.64}, {"member": "CH₄(g) + H* → CH₃* + H₂(g)", "r²SCAN+rVV10": 3.27, "HSE06-D3(BJ)": 3.24, "rev-vdW-DF2": 3.25, "RPBE": 3.56, "ωB97M-V": 3.54}, {"member": "NH₃(g) + H* → NH₂* + H₂(g)", "r²SCAN+rVV10": 1.54, "HSE06-D3(BJ)": 1.48, "rev-vdW-DF2": 1.53, "RPBE": 1.75, "ωB97M-V": 1.74}, {"member": "SiH₂Cl₂(g) + H* → SiH₂Cl* + HCl(g)", "r²SCAN+rVV10": 2.61, "HSE06-D3(BJ)": 2.56, "rev-vdW-DF2": 2.47, "RPBE": 2.83, "ωB97M-V": 2.9}, {"member": "SiH₄(g) + H* → SiH₃* + H₂(g)", "r²SCAN+rVV10": 2.36, "HSE06-D3(BJ)": 2.39, "rev-vdW-DF2": 2.24, "RPBE": 2.26, "ωB97M-V": 2.5}], "agreement": {"margin": 0.03, "all methods but RPBE": {"on_each_member's_sign": {"agree": 5, "disagree": 0}, "on_each_pair's_order": {"agree": 10, "disagree": 0}}, "all methods": {"on_each_member's_sign": {"agree": 5, "disagree": 0}, "on_each_pair's_order": {"agree": 10, "disagree": 0}}, "HSE06-D3(BJ) against r²SCAN+rVV10": {"on_each_member's_sign": {"agree": 5, "disagree": 0}, "on_each_pair's_order": {"agree": 10, "disagree": 0}, "mean_difference": -0.016, "mean_absolute_difference_as_percent_of_the_mean_size": 1.8, "mean_absolute_difference_in_changes_between_members_as_percent_of_their_mean_size": 5.1}, "rev-vdW-DF2 against r²SCAN+rVV10": {"on_each_member's_sign": {"agree": 5, "disagree": 0}, "on_each_pair's_order": {"agree": 10, "disagree": 0}, "mean_difference": -0.058, "mean_absolute_difference_as_percent_of_the_mean_size": 2.6, "mean_absolute_difference_in_changes_between_members_as_percent_of_their_mean_size": 7.7}, "ωB97M-V against r²SCAN+rVV10": {"on_each_member's_sign": {"agree": 5, "disagree": 0}, "on_each_pair's_order": {"agree": 10, "disagree": 0}, "mean_difference": 0.252, "mean_absolute_difference_as_percent_of_the_mean_size": 11.4, "mean_absolute_difference_in_changes_between_members_as_percent_of_their_mean_size": 10.5}, "RPBE against r²SCAN+rVV10": {"on_each_member's_sign": {"agree": 5, "disagree": 0}, "on_each_pair's_order": {"agree": 10, "disagree": 0}, "mean_difference": 0.154, "mean_absolute_difference_as_percent_of_the_mean_size": 8.8, "mean_absolute_difference_in_changes_between_members_as_percent_of_their_mean_size": 16.8}}}, {"quantity": "the largest rise on the whole way from the reactants to the products, any desorption included, in eV", "methods_and_checks": ["Plane-wave PAW DFT on slabs in the DFT code, with no zero-point terms. A learned potential proposed the structures, r²SCAN+rVV10 converged them, and any other method is a single point on those. This sort of step hasn't been checked against measurements. Where 17 of our saddles' energies from the gas were set against experiments, mostly for small molecules on silicon and metals, r²SCAN+rVV10 was off by 0.38 eV on average (70% of their mean size), and too low in 16. On the same structures the error was 0.30 eV (55%) in rev-vdW-DF2, 0.28 eV (51%) in RPBE. RPBE has no dispersion term, so can put a state that dispersion binds, as it does a large adsorbed molecule, far too high. The methods' agreement is therefore also counted without it."], "members": [{"member": "Al(CH₃)₃(g) + H* → Al(CH₃)₂* + CH₄(g)", "r²SCAN+rVV10": 1.28, "HSE06-D3(BJ)": 1.31, "rev-vdW-DF2": 1.28, "RPBE": 1.69, "ωB97M-V": 1.64}, {"member": "CH₄(g) + H* → CH₃* + H₂(g)", "r²SCAN+rVV10": 3.27, "HSE06-D3(BJ)": 3.24, "rev-vdW-DF2": 3.25, "RPBE": 3.63, "ωB97M-V": 3.54}, {"member": "NH₃(g) + H* → NH₂* + H₂(g)", "r²SCAN+rVV10": 1.54, "HSE06-D3(BJ)": 1.48, "rev-vdW-DF2": 1.53, "RPBE": 1.85, "ωB97M-V": 1.74}, {"member": "SiH₂Cl₂(g) + H* → SiH₂Cl* + HCl(g)", "r²SCAN+rVV10": 2.61, "HSE06-D3(BJ)": 2.56, "rev-vdW-DF2": 2.47, "RPBE": 3.04, "ωB97M-V": 2.9}, {"member": "SiH₄(g) + H* → SiH₃* + H₂(g)", "r²SCAN+rVV10": 2.36, "HSE06-D3(BJ)": 2.39, "rev-vdW-DF2": 2.24, "RPBE": 2.37, "ωB97M-V": 2.5}], "agreement": {"margin": 0.03, "all methods but RPBE": {"on_each_member's_sign": {"agree": 5, "disagree": 0}, "on_each_pair's_order": {"agree": 10, "disagree": 0}}, "all methods": {"on_each_member's_sign": {"agree": 5, "disagree": 0}, "on_each_pair's_order": {"agree": 10, "disagree": 0}}, "HSE06-D3(BJ) against r²SCAN+rVV10": {"on_each_member's_sign": {"agree": 5, "disagree": 0}, "on_each_pair's_order": {"agree": 10, "disagree": 0}, "mean_difference": -0.016, "mean_absolute_difference_as_percent_of_the_mean_size": 1.8, "mean_absolute_difference_in_changes_between_members_as_percent_of_their_mean_size": 5.1}, "rev-vdW-DF2 against r²SCAN+rVV10": {"on_each_member's_sign": {"agree": 5, "disagree": 0}, "on_each_pair's_order": {"agree": 10, "disagree": 0}, "mean_difference": -0.058, "mean_absolute_difference_as_percent_of_the_mean_size": 2.6, "mean_absolute_difference_in_changes_between_members_as_percent_of_their_mean_size": 7.7}, "ωB97M-V against r²SCAN+rVV10": {"on_each_member's_sign": {"agree": 5, "disagree": 0}, "on_each_pair's_order": {"agree": 10, "disagree": 0}, "mean_difference": 0.252, "mean_absolute_difference_as_percent_of_the_mean_size": 11.4, "mean_absolute_difference_in_changes_between_members_as_percent_of_their_mean_size": 10.5}, "RPBE against r²SCAN+rVV10": {"on_each_member's_sign": {"agree": 5, "disagree": 0}, "on_each_pair's_order": {"agree": 10, "disagree": 0}, "mean_difference": 0.304, "mean_absolute_difference_as_percent_of_the_mean_size": 13.7, "mean_absolute_difference_in_changes_between_members_as_percent_of_their_mean_size": 18.6}}}, {"quantity": "the saddle's energy from the gas, in eV", "methods_and_checks": ["Plane-wave PAW DFT on slabs in the DFT code, with no zero-point terms. A learned potential proposed the structures, r²SCAN+rVV10 converged them, and any other method is a single point on those. This sort of step hasn't been checked against measurements. Where 17 of our saddles' energies from the gas were set against experiments, mostly for small molecules on silicon and metals, r²SCAN+rVV10 was off by 0.38 eV on average (70% of their mean size), and too low in 16. On the same structures the error was 0.30 eV (55%) in rev-vdW-DF2, 0.28 eV (51%) in RPBE. RPBE has no dispersion term, so can put a state that dispersion binds, as it does a large adsorbed molecule, far too high. The methods' agreement is therefore also counted without it."], "members": [{"member": "Al(CH₃)₃(g) + H* → Al(CH₃)₂* + CH₄(g)", "r²SCAN+rVV10": 0.8, "HSE06-D3(BJ)": 0.68, "rev-vdW-DF2": 0.82, "RPBE": 1.69, "ωB97M-V": 1.08}, {"member": "CH₄(g) + H* → CH₃* + H₂(g)", "r²SCAN+rVV10": 3.16, "HSE06-D3(BJ)": 3.1, "rev-vdW-DF2": 3.14, "RPBE": 3.63, "ωB97M-V": 3.41}, {"member": "NH₃(g) + H* → NH₂* + H₂(g)", "r²SCAN+rVV10": 1.31, "HSE06-D3(BJ)": 1.24, "rev-vdW-DF2": 1.33, "RPBE": 1.85, "ωB97M-V": 1.47}, {"member": "SiH₂Cl₂(g) + H* → SiH₂Cl* + HCl(g)", "r²SCAN+rVV10": 2.3, "HSE06-D3(BJ)": 2.13, "rev-vdW-DF2": 2.18, "RPBE": 3.04, "ωB97M-V": 2.51}, {"member": "SiH₄(g) + H* → SiH₃* + H₂(g)", "r²SCAN+rVV10": 2.19, "HSE06-D3(BJ)": 2.14, "rev-vdW-DF2": 2.07, "RPBE": 2.37, "ωB97M-V": 2.28}], "agreement": {"margin": 0.03, "all methods but RPBE": {"on_each_member's_sign": {"agree": 5, "disagree": 0}, "on_each_pair's_order": {"agree": 9, "disagree": 0, "too_close_to_tell": 1}}, "all methods": {"on_each_member's_sign": {"agree": 5, "disagree": 0}, "on_each_pair's_order": {"agree": 9, "disagree": 0, "too_close_to_tell": 1}}, "HSE06-D3(BJ) against r²SCAN+rVV10": {"on_each_member's_sign": {"agree": 5, "disagree": 0}, "on_each_pair's_order": {"agree": 9, "disagree": 0, "too_close_to_tell": 1}, "mean_difference": -0.094, "mean_absolute_difference_as_percent_of_the_mean_size": 4.8, "mean_absolute_difference_in_changes_between_members_as_percent_of_their_mean_size": 5.3}, "rev-vdW-DF2 against r²SCAN+rVV10": {"on_each_member's_sign": {"agree": 5, "disagree": 0}, "on_each_pair's_order": {"agree": 10, "disagree": 0}, "mean_difference": -0.044, "mean_absolute_difference_as_percent_of_the_mean_size": 3.1, "mean_absolute_difference_in_changes_between_members_as_percent_of_their_mean_size": 7.4}, "ωB97M-V against r²SCAN+rVV10": {"on_each_member's_sign": {"agree": 5, "disagree": 0}, "on_each_pair's_order": {"agree": 10, "disagree": 0}, "mean_difference": 0.198, "mean_absolute_difference_as_percent_of_the_mean_size": 10.1, "mean_absolute_difference_in_changes_between_members_as_percent_of_their_mean_size": 8.2}, "RPBE against r²SCAN+rVV10": {"on_each_member's_sign": {"agree": 5, "disagree": 0}, "on_each_pair's_order": {"agree": 10, "disagree": 0}, "mean_difference": 0.564, "mean_absolute_difference_as_percent_of_the_mean_size": 28.9, "mean_absolute_difference_in_changes_between_members_as_percent_of_their_mean_size": 29.6}}}, {"quantity": "the adsorption energy, in eV", "methods_and_checks": ["Plane-wave PAW DFT on slabs in the DFT code, with no zero-point terms. A learned potential proposed the structures, r²SCAN+rVV10 converged them, and any other method is a single point on those. This sort of step hasn't been checked against measurements. Where 17 of our saddles' energies from the gas were set against experiments, mostly for small molecules on silicon and metals, r²SCAN+rVV10 was off by 0.38 eV on average (70% of their mean size), and too low in 16. On the same structures the error was 0.30 eV (55%) in rev-vdW-DF2, 0.28 eV (51%) in RPBE. RPBE has no dispersion term, so can put a state that dispersion binds, as it does a large adsorbed molecule, far too high. The methods' agreement is therefore also counted without it."], "members": [{"member": "Al(CH₃)₃(g) + H* → Al(CH₃)₂* + CH₄(g)", "r²SCAN+rVV10": -0.49, "HSE06-D3(BJ)": -0.63, "rev-vdW-DF2": -0.45, "RPBE": 0.27, "ωB97M-V": -0.56}, {"member": "CH₄(g) + H* → CH₃* + H₂(g)", "r²SCAN+rVV10": -0.1, "HSE06-D3(BJ)": -0.14, "rev-vdW-DF2": -0.11, "RPBE": 0.06, "ωB97M-V": -0.13}, {"member": "NH₃(g) + H* → NH₂* + H₂(g)", "r²SCAN+rVV10": -0.23, "HSE06-D3(BJ)": -0.23, "rev-vdW-DF2": -0.2, "RPBE": 0.09, "ωB97M-V": -0.27}, {"member": "SiH₂Cl₂(g) + H* → SiH₂Cl* + HCl(g)", "r²SCAN+rVV10": -0.31, "HSE06-D3(BJ)": -0.44, "rev-vdW-DF2": -0.29, "RPBE": 0.21, "ωB97M-V": -0.39}, {"member": "SiH₄(g) + H* → SiH₃* + H₂(g)", "r²SCAN+rVV10": -0.17, "HSE06-D3(BJ)": -0.25, "rev-vdW-DF2": -0.17, "RPBE": 0.11, "ωB97M-V": -0.23}], "agreement": {"margin": 0.03, "all methods but RPBE": {"on_each_member's_sign": {"agree": 5, "disagree": 0}, "on_each_pair's_order": {"agree": 9, "disagree": 0, "too_close_to_tell": 1}}, "all methods": {"on_each_member's_sign": {"agree": 0, "disagree": 5}, "on_each_pair's_order": {"agree": 0, "disagree": 8, "too_close_to_tell": 2}}, "HSE06-D3(BJ) against r²SCAN+rVV10": {"on_each_member's_sign": {"agree": 5, "disagree": 0}, "on_each_pair's_order": {"agree": 9, "disagree": 0, "too_close_to_tell": 1}, "mean_difference": -0.078, "mean_absolute_difference_as_percent_of_the_mean_size": 30.0, "mean_absolute_difference_in_changes_between_members_as_percent_of_their_mean_size": 40.2}, "rev-vdW-DF2 against r²SCAN+rVV10": {"on_each_member's_sign": {"agree": 5, "disagree": 0}, "on_each_pair's_order": {"agree": 9, "disagree": 0, "too_close_to_tell": 1}, "mean_difference": 0.016, "mean_absolute_difference_as_percent_of_the_mean_size": 7.7, "mean_absolute_difference_in_changes_between_members_as_percent_of_their_mean_size": 14.1}, "ωB97M-V against r²SCAN+rVV10": {"on_each_member's_sign": {"agree": 5, "disagree": 0}, "on_each_pair's_order": {"agree": 10, "disagree": 0}, "mean_difference": -0.056, "mean_absolute_difference_as_percent_of_the_mean_size": 21.5, "mean_absolute_difference_in_changes_between_members_as_percent_of_their_mean_size": 14.1}, "RPBE against r²SCAN+rVV10": {"on_each_member's_sign": {"agree": 0, "disagree": 5}, "on_each_pair's_order": {"agree": 0, "disagree": 8, "too_close_to_tell": 2}, "mean_difference": 0.408, "mean_absolute_difference_as_percent_of_the_mean_size": 156.9, "mean_absolute_difference_in_changes_between_members_as_percent_of_their_mean_size": 156.5}}}, {"quantity": "the reaction energy, in eV", "methods_and_checks": ["Plane-wave PAW DFT on slabs in the DFT code, with no zero-point terms. A learned potential proposed the structures, r²SCAN+rVV10 converged them, and any other method is a single point on those. This sort of step hasn't been checked against measurements. Where 17 of our saddles' energies from the gas were set against experiments, mostly for small molecules on silicon and metals, r²SCAN+rVV10 was off by 0.38 eV on average (70% of their mean size), and too low in 16. On the same structures the error was 0.30 eV (55%) in rev-vdW-DF2, 0.28 eV (51%) in RPBE. RPBE has no dispersion term, so can put a state that dispersion binds, as it does a large adsorbed molecule, far too high. The methods' agreement is therefore also counted without it."], "members": [{"member": "Al(CH₃)₃(g) + H* → Al(CH₃)₂* + CH₄(g)", "r²SCAN+rVV10": -0.57, "HSE06-D3(BJ)": -0.76, "rev-vdW-DF2": -0.57, "RPBE": -0.12, "ωB97M-V": -0.49}, {"member": "CH₄(g) + H* → CH₃* + H₂(g)", "r²SCAN+rVV10": 0.33, "HSE06-D3(BJ)": 0.31, "rev-vdW-DF2": 0.31, "RPBE": 0.62, "ωB97M-V": 0.31}, {"member": "NH₃(g) + H* → NH₂* + H₂(g)", "r²SCAN+rVV10": -0.34, "HSE06-D3(BJ)": -0.29, "rev-vdW-DF2": -0.32, "RPBE": -0.02, "ωB97M-V": -0.33}, {"member": "SiH₂Cl₂(g) + H* → SiH₂Cl* + HCl(g)", "r²SCAN+rVV10": 0.85, "HSE06-D3(BJ)": 0.58, "rev-vdW-DF2": 0.76, "RPBE": 1.12, "ωB97M-V": 0.82}, {"member": "SiH₄(g) + H* → SiH₃* + H₂(g)", "r²SCAN+rVV10": 0.1, "HSE06-D3(BJ)": -0.04, "rev-vdW-DF2": 0.06, "RPBE": 0.38, "ωB97M-V": 0.15}], "agreement": {"margin": 0.03, "all methods but RPBE": {"on_each_member's_sign": {"agree": 4, "disagree": 1}, "on_each_pair's_order": {"agree": 10, "disagree": 0}}, "all methods": {"on_each_member's_sign": {"agree": 3, "disagree": 1, "too_close_to_tell": 1}, "on_each_pair's_order": {"agree": 10, "disagree": 0}}, "HSE06-D3(BJ) against r²SCAN+rVV10": {"on_each_member's_sign": {"agree": 4, "disagree": 1}, "on_each_pair's_order": {"agree": 10, "disagree": 0}, "mean_difference": -0.114, "mean_absolute_difference_as_percent_of_the_mean_size": 30.6, "mean_absolute_difference_in_changes_between_members_as_percent_of_their_mean_size": 23.1}, "rev-vdW-DF2 against r²SCAN+rVV10": {"on_each_member's_sign": {"agree": 5, "disagree": 0}, "on_each_pair's_order": {"agree": 10, "disagree": 0}, "mean_difference": -0.026, "mean_absolute_difference_as_percent_of_the_mean_size": 7.8, "mean_absolute_difference_in_changes_between_members_as_percent_of_their_mean_size": 7.4}, "ωB97M-V against r²SCAN+rVV10": {"on_each_member's_sign": {"agree": 5, "disagree": 0}, "on_each_pair's_order": {"agree": 10, "disagree": 0}, "mean_difference": 0.018, "mean_absolute_difference_as_percent_of_the_mean_size": 8.7, "mean_absolute_difference_in_changes_between_members_as_percent_of_their_mean_size": 8.3}, "RPBE against r²SCAN+rVV10": {"on_each_member's_sign": {"agree": 4, "disagree": 0, "too_close_to_tell": 1}, "on_each_pair's_order": {"agree": 10, "disagree": 0}, "mean_difference": 0.322, "mean_absolute_difference_as_percent_of_the_mean_size": 73.5, "mean_absolute_difference_in_changes_between_members_as_percent_of_their_mean_size": 11.4}}}]}